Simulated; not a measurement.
{"material": "amorphous SiO₂/largely crystalline HfO₂ with an oxide layer of 50% Al and 50% Lu", "family": "dipole layers between amorphous silica and largely crystalline hafnia", "design": {"dopant": "Al", "codopant": "Lu", "share": 50}, "added_cations_1e14_per_cm2": {"Al": 3.63, "Lu": 3.63}, "method": "Learned potentials made this structure. NEP89 quenched the two films, and PET-MAD relaxed them, and then, with every mass set to 25 u, melted the middle of the stack at 5000 K, held it at 3200 K for 4.5 ps, cooled it to 1400 K in 9 ps and then to 100 K, and relaxed it. r²SCAN at 500 eV (PAW, Γ point, dipole correction) then relaxed it for up to 12 steps, towards 0.12 eV/Å. Atoms tagged 0 stayed where the potentials put them, and those tagged 2 moved as one body. The undoped stacks' and crystalline oxides' values were calculated beforehand in the DFT code, with the same PAW files. A threshold shift is the vacuum step of a blank, which is the same stack with a layer of HfO₂, less this stack's.", "check_against_measurements": "This method missed its check: for six elements, differences between mean shifts were 0.32 V off, where 0.25 was allowed and predicting no change gives 0.44. That supports a large change's direction, and not its size. The other quantities are unchecked. Measured with Al alone, in other stacks: +40 mV for each 10¹⁴/cm² (Suarez-Segovia et al., IEEE Electron Device Letters), and +0.12 V for 0.56 nm of its oxide (Zheng et al., IEEE Transactions on Electron Devices, 2022). No measured shift was compared for Lu.", "limits": "There is no silicon channel, gate metal or fixed charge, and the layer was put at the interface by hand. The potentials have no explicit long-range electrostatics. PET-MAD's energies favour large dipoles more than r²SCAN's do, so it probably exaggerates differences between layers. The slab's free faces can set its gap. The melt's height is fixed by an assumed volume for each oxide, which the added thickness mostly repeats.", "note": "This is one small glass. Its step scatters from glass to glass by 0.6 to 1.2 V, depending on the layer, so only the mean of many is a prediction. A state's shares are as the DFT code divides it among the atoms, and another division would give other shares.", "zero_of_the_shifts": "The blank only adds HfO₂ to HfO₂, which should shift nothing, yet its vacuum step lies 0.26 ± 0.05 V from that of the stack with no layer, for an unknown cause. So the zero of these shifts is unsure by about that much, and those from the blank were mostly more negative than the measured ones. This layer's mean shift is negative from the blank and positive from the stack with no layer, so the calculation doesn't show which way it moves a threshold.", "threshold_shift_of_all_cells_V": {"mean": -0.135, "standard_error": 0.084, "cells": 128, "mean_from_the_stack_with_no_layer": 0.13}, "r2SCAN": {"vacuum_step_hafnia_less_silica_eV": -0.637, "slab_gap_eV": 4.101, "highest_filled_state_shares": {"O": 0.95, "Si": 0.01, "Hf": 0.03, "Al": 0.0, "Lu": 0.01}, "lowest_empty_state_shares": {"O": 0.42, "Si": 0.02, "Hf": 0.55, "Al": 0.0, "Lu": 0.0}, "threshold_shift_V": -0.912, "largest_force_left_eV_per_angstrom": 0.067, "dopants": {"Al": {"effective_coordination_number": 3.88, "oxygen_bond_angstrom": 1.788, "share_of_its_oxygens_on_Si": 0.31, "share_of_its_oxygens_on_Hf": 0.38}, "Lu": {"effective_coordination_number": 5.69, "oxygen_bond_angstrom": 2.252, "share_of_its_oxygens_on_Si": 0.6, "share_of_its_oxygens_on_Hf": 0.45}}, "Si_O_Si_bridges": 42, "oxygens_on_one_Si": 12, "O_O_bonds": 0}, "structure_from_the_learned_potentials": {"cell_angstrom": [10.5, 10.5, 29.0], "elements": "O O Si O O O O O O O Si O O O Si Si O O Si Si O O Si Si O O Si O Si Si O Si Si Si Si Si O Si Si O Si O Si O O O O O Si O O O O O O Si O O O O O O O Si O O Si O O O O O Hf O O Hf O O O O O Hf Hf Hf O Hf O O O O Hf O O O Hf O O Hf Hf O O O O O O O Hf O O O Hf Hf Hf O O O O O O O O Hf O O O Hf Hf Hf O Hf O Hf O O Hf O O O O Hf Hf Hf O O O O O Al Al O Lu O Lu O O O Al O Lu O Lu Al O O", "tags": "01011101001011010000100101111100011100000000010100001111011111011111100021121221221111222221221111221121121221112112212122112112122221121122122111111111111111111111", "positions_angstrom": [[8.918, 8.432, 8.493], [8.702, 1.255, 16.321], [9.775, 1.052, 7.259], [7.797, 10.021, 10.191], [1.657, 6.713, 16.059], [5.622, 0.576, 11.251], [4.837, 8.443, 8.091], [3.736, 1.434, 14.942], [6.283, 1.078, 8.707], [0.777, 1.049, 6.672], [7.74, 7.328, 12.618], [5.702, 6.305, 5.663], [0.042, 9.702, 10.356], [5.019, 6.41, 10.064], [7.134, 6.383, 6.535], [8.472, 0.056, 15.178], [3.78, 4.45, 5.408], [2.109, 9.531, 5.547], [1.842, 8.138, 6.388], [5.511, 2.351, 8.061], [3.516, 2.422, 17.716], [2.535, 3.349, 7.361], [4.111, 5.93, 6.058], [8.216, 3.609, 10.572], [6.579, 3.515, 7.838], [3.551, 7.797, 17.721], [0.533, 0.828, 10.031], [3.474, 2.055, 11.45], [1.493, 5.123, 15.766], [9.036, 8.985, 10.074], [4.159, 5.885, 7.682], [8.142, 3.76, 7.561], [2.794, 3.078, 8.931], [0.204, 2.895, 12.373], [3.045, 3.646, 11.51], [9.068, 5.675, 14.864], [8.94, 2.442, 6.96], [2.239, 0.499, 6.245], [9.228, 8.556, 6.902], [8.087, 7.658, 6.133], [5.133, 6.892, 8.526], [8.111, 5.044, 6.535], [3.501, 2.99, 6.097], [4.367, 2.756, 9.13], [4.866, 2.257, 6.587], [0.376, 1.502, 11.494], [2.849, 6.98, 5.74], [6.82, 4.4, 10.84], [3.508, 9.333, 8.42], [3.264, 0.193, 7.526], [6.653, 6.576, 8.077], [2.259, 8.384, 7.957], [1.192, 4.576, 17.291], [8.828, 6.373, 13.423], [1.657, 3.705, 12.363], [3.963, 0.474, 11.248], [0.204, 7.961, 6.445], [2.521, 4.193, 10.037], [7.778, 2.055, 10.649], [6.426, 6.438, 12.213], [8.593, 7.918, 11.294], [0.03, 2.369, 13.887], [8.663, 4.085, 9.071], [6.871, 0.807, 10.209], [3.553, 9.991, 9.953], [9.471, 3.734, 11.638], [5.633, 5.435, 11.239], [1.808, 1.72, 9.365], [10.022, 10.149, 14.709], [9.102, 10.183, 6.65], [2.8, 1.732, 5.314], [9.939, 0.973, 8.879], [10.386, 8.033, 23.259], [4.99, 0.017, 20.053], [6.755, 10.379, 18.197], [6.885, 2.785, 23.261], [1.565, 5.162, 19.905], [1.638, 4.078, 23.633], [3.385, 1.31, 21.872], [2.632, 4.18, 15.188], [10.384, 9.284, 21.675], [3.385, 2.784, 23.259], [5.155, 1.235, 18.44], [0.004, 8.888, 19.582], [5.149, 7.944, 19.748], [8.64, 6.342, 18.222], [8.636, 1.639, 23.686], [3.385, 6.561, 21.874], [6.886, 6.56, 21.873], [8.634, 9.328, 23.633], [8.636, 5.448, 22.161], [8.715, 10.356, 19.962], [10.386, 6.562, 21.87], [1.634, 1.637, 23.684], [1.63, 1.157, 18.138], [6.764, 5.058, 17.883], [5.322, 3.583, 15.877], [10.298, 3.724, 19.472], [3.386, 8.034, 23.26], [5.135, 1.638, 23.685], [2.061, 9.411, 15.612], [9.03, 6.76, 16.066], [10.385, 1.311, 21.873], [10.49, 7.294, 18.108], [5.964, 6.537, 15.964], [5.136, 6.888, 23.685], [5.251, 6.5, 18.273], [6.884, 9.283, 21.677], [10.384, 4.035, 21.679], [8.052, 9.187, 16.007], [7.007, 8.952, 19.592], [8.438, 1.162, 18.397], [6.887, 8.033, 23.26], [8.735, 7.851, 19.767], [8.57, 2.618, 19.908], [5.131, 4.078, 23.634], [8.632, 4.08, 23.635], [0.06, 4.931, 14.913], [6.886, 1.311, 21.873], [9.322, 4.43, 17.815], [8.638, 6.887, 23.686], [5.135, 0.197, 22.16], [6.993, 7.594, 18.058], [1.703, 10.408, 19.954], [3.385, 4.034, 21.675], [3.356, 3.812, 19.509], [6.897, 3.821, 19.571], [1.634, 0.198, 22.158], [5.265, 5.254, 20.001], [5.135, 5.448, 22.161], [5.135, 9.328, 23.634], [8.634, 0.199, 22.16], [6.885, 4.033, 21.677], [3.607, 5.249, 18.094], [3.436, 9.088, 19.587], [1.633, 9.328, 23.631], [10.282, 2.081, 18.197], [8.582, 5.212, 20.022], [3.386, 9.282, 21.676], [10.386, 2.784, 23.261], [1.889, 6.397, 18.199], [1.634, 5.448, 22.161], [1.634, 6.888, 23.685], [5.06, 2.7, 19.829], [1.3, 1.702, 16.226], [7.078, 8.308, 13.717], [4.348, 4.59, 11.87], [3.727, 2.963, 15.871], [6.469, 4.808, 16.048], [0.165, 9.953, 17.869], [5.24, 0.218, 14.051], [6.826, 2.362, 18.098], [10.008, 2.957, 16.065], [8.036, 4.476, 15.238], [1.825, 7.852, 19.713], [1.709, 2.631, 19.584], [3.555, 9.108, 16.455], [3.511, 10.337, 17.861], [1.626, 0.682, 14.437], [7.299, 0.572, 14.22], [0.042, 8.558, 16.124], [6.641, 8.146, 15.464], [5.103, 9.186, 15.584], [3.579, 10.308, 12.658]]}, "structure_after_r2SCAN": {"cell_angstrom": [10.5, 10.5, 29.0], "elements": "O O Si O O O O O O O Si O O O Si Si O O Si Si O O Si Si O O Si O Si Si O Si Si Si Si Si O Si Si O Si O Si O O O O O Si O O O O O O Si O O O O O O O Si O O Si O O O O O Hf O O Hf O O O O O Hf Hf Hf O Hf O O O O Hf O O O Hf O O Hf Hf O O O O O O O Hf O O O Hf Hf Hf O O O O O O O O Hf O O O Hf Hf Hf O Hf O Hf O O Hf O O O O Hf Hf Hf O O O O O Al Al O Lu O Lu O O O Al O Lu O Lu Al O O", "tags": "01011101001011010000100101111100011100000000010100001111011111011111100021121221221111222221221111221121121221112112212122112112122221121122122111111111111111111111", "positions_angstrom": [[8.918, 8.432, 8.493], [9.064, 1.567, 16.006], [9.775, 1.052, 7.259], [7.864, 10.107, 10.182], [2.002, 7.052, 15.698], [5.64, 0.632, 11.245], [4.837, 8.443, 8.091], [4.118, 1.757, 14.615], [6.283, 1.078, 8.707], [0.777, 1.049, 6.672], [7.822, 7.453, 12.475], [5.702, 6.305, 5.663], [0.101, 9.748, 10.342], [5.018, 6.479, 10.074], [7.134, 6.383, 6.535], [8.836, 0.388, 14.852], [3.78, 4.45, 5.408], [2.109, 9.531, 5.547], [1.842, 8.138, 6.388], [5.511, 2.351, 8.061], [3.879, 2.809, 17.368], [2.535, 3.349, 7.361], [4.111, 5.93, 6.058], [8.195, 3.684, 10.571], [6.579, 3.515, 7.838], [3.898, 8.173, 17.381], [0.547, 0.871, 10.019], [3.483, 2.138, 11.42], [1.856, 5.458, 15.41], [9.087, 9.054, 10.024], [4.159, 5.885, 7.682], [8.142, 3.76, 7.561], [2.794, 3.078, 8.931], [0.217, 3.04, 12.265], [3.085, 3.75, 11.465], [9.389, 5.944, 14.617], [8.94, 2.442, 6.96], [2.239, 0.499, 6.245], [9.228, 8.556, 6.902], [8.087, 7.658, 6.133], [5.133, 6.892, 8.526], [8.111, 5.044, 6.535], [3.501, 2.99, 6.097], [4.367, 2.756, 9.13], [4.866, 2.257, 6.587], [0.368, 1.618, 11.433], [2.849, 6.98, 5.74], [6.818, 4.491, 10.824], [3.508, 9.333, 8.42], [3.264, 0.193, 7.526], [6.653, 6.576, 8.077], [2.259, 8.384, 7.957], [1.597, 4.914, 16.938], [8.988, 6.55, 13.184], [1.675, 3.824, 12.254], [3.962, 0.546, 11.204], [0.204, 7.961, 6.445], [2.566, 4.254, 9.976], [7.749, 2.135, 10.664], [6.474, 6.546, 12.203], [8.627, 7.936, 11.12], [0.082, 2.577, 13.772], [8.663, 4.085, 9.071], [6.905, 0.861, 10.2], [3.573, 10.028, 9.937], [9.471, 3.864, 11.578], [5.659, 5.535, 11.255], [1.829, 1.728, 9.35], [10.366, 10.442, 14.359], [9.102, 10.183, 6.65], [2.8, 1.732, 5.314], [9.939, 0.973, 8.879], [10.77, 8.451, 22.892], [5.368, 0.426, 19.686], [7.123, 10.776, 17.84], [7.27, 3.203, 22.895], [1.939, 5.555, 19.541], [2.023, 4.497, 23.266], [3.77, 1.728, 21.505], [2.98, 4.52, 14.792], [10.768, 9.703, 21.309], [3.77, 3.202, 22.893], [5.534, 1.647, 18.078], [0.38, 9.272, 19.23], [5.521, 8.347, 19.384], [9.002, 6.734, 17.895], [9.02, 2.058, 23.319], [3.77, 6.979, 21.507], [7.271, 6.978, 21.506], [9.018, 9.746, 23.267], [9.02, 5.866, 21.794], [9.091, 10.744, 19.611], [10.771, 6.981, 21.503], [2.019, 2.056, 23.317], [2.003, 1.542, 17.794], [7.148, 5.444, 17.556], [5.65, 3.925, 15.554], [10.685, 4.109, 19.14], [3.77, 8.452, 22.894], [5.52, 2.056, 23.318], [2.39, 9.752, 15.34], [9.379, 7.09, 15.753], [10.769, 1.729, 21.506], [10.859, 7.67, 17.773], [6.28, 6.856, 15.673], [5.521, 7.306, 23.319], [5.611, 6.888, 17.922], [7.269, 9.702, 21.31], [10.769, 4.453, 21.312], [8.422, 9.519, 15.679], [7.366, 9.35, 19.226], [8.808, 1.545, 18.07], [7.271, 8.451, 22.894], [9.089, 8.25, 19.406], [8.947, 3.012, 19.573], [5.516, 4.497, 23.267], [9.016, 4.498, 23.269], [0.401, 5.258, 14.587], [7.27, 1.729, 21.507], [9.724, 4.835, 17.506], [9.022, 7.306, 23.319], [5.52, 0.616, 21.794], [7.352, 8.01, 17.664], [2.075, 10.801, 19.599], [3.77, 4.452, 21.309], [3.726, 4.201, 19.15], [7.279, 4.208, 19.228], [2.019, 0.616, 21.791], [5.653, 5.661, 19.644], [5.52, 5.866, 21.794], [5.519, 9.746, 23.267], [9.018, 0.617, 21.794], [7.27, 4.451, 21.311], [3.981, 5.638, 17.749], [3.806, 9.484, 19.24], [2.018, 9.747, 23.265], [10.655, 2.453, 17.88], [8.954, 5.617, 19.679], [3.77, 9.701, 21.31], [10.77, 3.202, 22.895], [2.251, 6.777, 17.842], [2.019, 5.867, 21.794], [2.019, 7.306, 23.319], [5.435, 3.099, 19.468], [1.7, 2.068, 15.887], [7.264, 8.564, 13.484], [4.376, 4.676, 11.858], [4.058, 3.298, 15.518], [6.803, 5.131, 15.761], [0.533, 10.323, 17.52], [5.584, 0.486, 13.734], [7.21, 2.762, 17.749], [10.355, 3.306, 15.81], [8.392, 4.742, 15.037], [2.202, 8.239, 19.36], [2.093, 3.02, 19.242], [3.898, 9.49, 16.153], [3.872, 10.726, 17.517], [1.961, 0.948, 14.117], [7.644, 0.869, 13.89], [0.387, 8.888, 15.798], [6.976, 8.482, 15.265], [5.46, 9.543, 15.339], [3.583, 10.424, 12.622]]}, "run_times": ["melt and quench of 2 cells with the learned potential PET-MAD, 64 runs (164 atoms): 1,995 to 9,779 s each on 4 vCPUs (AMD EPYC, Intel Xeon).", "r²SCAN relaxation, 128 runs (164 atoms): 112 to 1,323 s each on 16 vCPUs (AMD EPYC, Intel Xeon).", "HSE06 single point, 4 runs (164 atoms): 465 to 847 s each on 16 vCPUs (AMD EPYC, Intel Xeon)."]}